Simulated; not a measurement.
{"fragment": "CH3CHO", "formula": "C2H4O", "face": "Ru(0001)", "about": "Part of a network of reactions for the thermal atomic layer deposition of Ru on itself. The slab was cut from the crystal at rev-vdW-DF2's lattice (a = 2.711, c = 4.276 Å), and is 6.4 Å thick, with its lowest 50% of atoms held. In rev-vdW-DF2's tests of this slab with Cl, CO and an adatom, a finer k-mesh than the energies' moved an energy of adsorption by up to 0.01 eV (0.5%), a wider cell (where the site was the same) by 0.01 eV (0.6%), and more held layers by 0.07 eV (3.3%), where the percentages are of those energies' mean size.", "method": "Plane-wave PAW DFT. rev-vdW-DF2 made the structures and vibrations, from starts that learned potentials proposed, and r²SCAN+rVV10, optB88-vdW and RPBE are single points on those structures. optB88-vdW is close kin to rev-vdW-DF2, so their agreement shows little, and RPBE has no dispersion, so it binds large fragments too weakly. A star marks what is adsorbed. Each fragment is alone in its cell on a clean face, where a film that grows is crowded and rough. Energies are electronic, with no zero-point energy unless they say so. The slab is Ru64, with its lowest 32 atoms held, in a cell of 1.02 nm² by 22.5 Å, with a dipole correction. Its k-mesh is 2×2 shifted for structures and 3×3 shifted for energies, which are extrapolated from a Gaussian smearing of 0.2 eV. Each energy had a search for lower electronic states. rev-vdW-DF2's also tested for a magnet, and the other methods have spin only where it found one. Free molecules and solids were relaxed in rev-vdW-DF2 too, in cells and meshes of their own, and each method has one cutoff for them and the slab. Atoms count as bonded within 1.22 times the sum of their covalent radii plus 0.1 Å, and hollows of different stacking aren't told apart. Wavenumbers are with the slab held still, so by the reduced mass the stretch of a bond to one of its atoms is too low, by up to about half where that atom is much the lighter.", "search": "The learned potential PET-MAD relaxed 112 starts, which were made by docking it at random sites. It then tried 64 changes to the lowest. Another learned potential relaxed 144 more starts. DFT relaxed 5 of the proposed structures.", "known_errors": ["Against 9 binding energies of H, O and small molecules on Ru, Rh and Ir, derived from measurements, the mean absolute error was 0.33 eV (29% of the mean size) in rev-vdW-DF2, 0.49 (43%) in r²SCAN+rVV10, 0.33 (29%) in optB88-vdW and 0.29 (25%) in RPBE. In rev-vdW-DF2, all of them were too strong. RPBE's error is mostly that of NH₃ and two alkanes, which it binds too weakly or not at all. In rev-vdW-DF2, 7 differences between them of over 0.2 eV (0.61 on average) were 25% off, and 100% had the right sign. So rev-vdW-DF2 missed our pass mark (0.2 eV and 25%, with differences under 50% off and 85% right in sign). Trends between faces are barely tested. No measured case had a halogen, a precursor or a large ligand, or was on Mo or a compound.", "A random 75 early fragments were searched again, about three times as hard and from another seed. In rev-vdW-DF2 that found a state over 0.1 eV lower (3% of a mean formation energy) in 6 of them, by at most 0.8 eV. The larger ones among them had had about 50 to 65 starts on PET-MAD, where later ones have 112."], "first_starts_that_became_something_else_on_PET-MAD": {"CH3CO* + H*": 4}, "adsorption_energy_eV": {"reaction": "CH3CHO(g) → CH3CHO*", "rev-vdW-DF2": -1.22, "r²SCAN+rVV10": -1.44, "optB88-vdW": -1.21, "RPBE": -0.2, "range": "1.24 eV, 122% of their mean size (0.23 eV without RPBE)", "signs": "agree"}, "formation_energy_eV": {"reaction": "2 CH4(g) + H2O(g) → CH3CHO* + 3 H2(g)", "rev-vdW-DF2": 1.33, "r²SCAN+rVV10": 1.43, "optB88-vdW": 1.27, "RPBE": 2.51, "range": "1.24 eV, 76% of their mean size (0.16 eV without RPBE)", "signs": "agree"}, "desorption": {"about": "Whole, by detailed balance with an ideal gas, assuming that every collision sticks with no barrier, on 15 sites a nm². It may react sooner. The adsorbate's atoms vibrate harmonically on a rigid slab, with imaginary modes and those under 50 cm⁻¹ raised to that, which understates the entropy of what is loosely bound.", "°C": [200, 300, 400], "rev-vdW-DF2_zero_point_change_on_adsorbing_eV": 0.03, "free_energy_of_adsorption_at_10_Pa_eV": {"rev-vdW-DF2": [0.12, 0.4, 0.67], "r²SCAN+rVV10": [-0.1, 0.18, 0.45], "optB88-vdW": [0.13, 0.4, 0.67]}, "log10_rate_constant_per_s": {"rev-vdW-DF2": [5.4, 7.5, 9.0], "r²SCAN+rVV10": [3.1, 5.6, 7.4], "optB88-vdW": [5.5, 7.6, 9.1], "range": [2.4, 2.0, 1.7]}, "unbound_at_this_structure_or_too_weakly_bound_for_a_rate_in": ["RPBE"]}, "in_rev-vdW-DF2": {"bonded": "C to 1 Ru; O to 2 Ru", "bonds_to_the_slab_Å": {"C5–Ru(s)": [2.15], "O7–Ru(s)": [2.14, 2.14]}, "own_bonds_Å": {"C1–H2": 1.1, "C1–H3": 1.1, "C1–H4": 1.11, "C1–C5": 1.51, "C5–H6": 1.1, "C5–O7": 1.42}, "bader_charge_e": -0.57, "bader_charges_e": {"C1": 0.02, "H2": 0.02, "H3": 0.02, "H4": -0.01, "C5": 0.32, "H6": 0.02, "O7": -0.96}, "work_function_eV": {"clean": 5.3, "with_it": 4.95}, "d_band_centre_of_the_bonded_atoms_when_clean_eV": -1.46, "largest_move_of_a_slab_atom_Å": 0.06, "wavenumbers_cm-1": "90 130 200 212 226 359 425 496 781 878 992 1042 1089 1285 1335 1389 1413 2832 2898 2928 3017", "poses_and_their_eV_above_it_on_the_structures_mesh": [["C to 1 Ru; O to 2 Ru", 0.0], ["C to 2 Ru; H to 1 Ru; O to 2 Ru", 0.0], ["C to 1 Ru; O to 2 Ru", 0.04]], "structure_Å": "C1 0.00 0.00 2.91; H2 0.89 -0.59 3.18; H3 -0.53 0.29 3.84; H4 0.33 0.94 2.43; C5 -0.92 -0.81 2.03; H6 -1.17 -1.78 2.49; O7 -2.11 -0.13 1.70; Ru(s) -0.21 -1.23 0.05; Ru(s) -2.95 -1.18 0.04; Ru(s) -1.63 1.13 0.04"}, "run_times": ["a search for a fragment's poses with the learned potential PET-MAD (71 atoms): 432 s on 16 vCPUs (AMD EPYC).", "relaxations with a learned potential, and not DFT (71 atoms): 22 s on one shared H100.", "rev-vdW-DF2 relaxation of a slab, 6 runs (64 to 71 atoms): 29 to 205 s each on 16 vCPUs (AMD EPYC).", "rev-vdW-DF2 single point on a slab, with a search for lower electronic states, 4 runs (64 to 71 atoms): 16 to 310 s each on 16 vCPUs (AMD EPYC).", "r²SCAN+rVV10 single point on a slab, with a search for lower electronic states, 2 runs (64 to 71 atoms): 130 to 175 s each on 16 vCPUs (AMD EPYC).", "optB88-vdW single point on a slab, with a search for lower electronic states, 2 runs (64 to 71 atoms): 32 to 78 s each on 16 vCPUs (AMD EPYC).", "RPBE single point on a slab, with a search for lower electronic states, 2 runs (64 to 71 atoms): 24 to 52 s each on 16 vCPUs (AMD EPYC).", "rev-vdW-DF2 force constants of an adsorbate by finite differences in the DFT code, 2 runs (71 atoms): 335 to 405 s each on 16 vCPUs (AMD EPYC)."]}